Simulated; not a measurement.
{"formula": "TiFePdGa", "space_group": "F-43m", "property": "Bader charges", "method": {"name": "r²SCAN, with Bader's analysis of the density", "program": "our DFT code", "known_error": "In our tests on over 100 crystals, our DFT code's and VASP's mean charges of an element differed by 0.01 e in the median, and by about 0.3 e at most, in perchlorates, where our DFT code's match a calculation with all the electrons."}, "notes": ["A Bader charge is not an oxidation state: in a salt it's usually smaller, and in an alloy it also counts how the atoms share the space.", "Our own script averages the atoms' charges, and gives any maximum of the density on a bond between two like atoms of a non-metal or metalloid to those atoms.", "Electrons between the atoms, as in an electride, count as an atom's unless the density has a maximum there.", "The remaining notes are on the crystal's structure and ground state.", "r²SCAN puts the magnetic metals Cr, Fe and Co too low in energy beside many of their compounds, so one that has been made can seem unstable, most of all where that element is among its competing phases.", "r²SCAN can give a metal moments that are too large, or that the real one lacks, and can choose the wrong order."], "caution": "The crystal's structure or ground state is in some doubt; see the notes after the results.", "structure": {"cell": {"a": 6.058}, "sites": [["Ti", "4a", 0, 0, 0], ["Fe", "4c", 0.25, 0.25, 0.25], ["Pd", "4d", 0.75, 0.75, 0.75], ["Ga", "4b", 0.5, 0.5, 0.5]], "relaxed_in": "r²SCAN", "starting_structure": "a calculated one from the Open Quantum Materials Database"}, "values": {"mean_charges_e": {"Ti": 1.39, "Fe": -0.3, "Pd": -1.11, "Ga": 0.03}, "mean_basin_volumes_Å3": {"Ti": 9.7, "Fe": 13.9, "Pd": 18.3, "Ga": 13.7}}, "ground_state": {"method": "r²SCAN", "program": "our DFT code", "energy_above_hull_meV_per_atom": 54, "magnetic_order": "antiferromagnetic"}, "notes_on_the_results": {"notes": ["The remaining notes are on the crystal's structure and ground state.", "In its magnetic order, a distortion strains the crystal by up to 0.3%, which is averaged out in the structure that is given."]}, "run_times": {"this_property": ["Our DFT code, r²SCAN single point with Bader charges (8 atoms, 768 k-points, spin-polarised): 3.5 min on 4 vCPUs (Intel Xeon)."]}}